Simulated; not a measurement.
{"material": "Ta₂Si on AlGaN₂(000-1)", "family": "contacts to nitride semiconductors", "design": {"semiconductor": "AlGaN2", "face": "(000-1)", "contact": "Ta2Si"}, "name": "Ta₂Si on AlGaN₂(000-1)", "semiconductor": "AlGaN2", "semiconductor_face": "(000-1)", "contact": "Ta2Si", "contact_structure": "CuAl₂ type", "contact_space_group": "I4/mcm", "spin": "none, so any magnetic order is left out", "terminating_element": null, "segregated_element": null, "method": "Periodic cells of alternating semiconductor and contact, each with two interfaces and its own orientation of the contact, which takes the strain. The learned potential PET-MAD chose each cell's endings and arrangement. Our DFT code then relaxed all but the semiconductor's middle in r²SCAN (PAW, 480 eV). A barrier joins r²SCAN's Fermi level to the bulk's HSE06 band edges through the electrostatic potential in that middle, with spin–orbit coupling in the valence edge. It is the named face's, and the interface energy is the mean of that face's and the opposite one's. The interface energy is against the bulk semiconductor and the strained contact, whose strain energy is the learned potential's, at the chemical potentials given, which are in the middle of any range that is left free, and against the pure element for any added atoms. That with no reservoir has each cell at the potentials that favour it least, of those that the two crystals allow with the difference between the two mixed elements held as given. A relaxation has settled once its forces are under 0.12 eV/Å and the next step promises under 0.03 eV, or once they are under 0.35 eV/Å and two steps have gained under 0.03 eV.", "check_against_measurements": {"summary": "This method failed its comparison with measurements on such contacts. Against published electron barriers of 13 contacts on GaN and AlN, it was 1.16 eV off (root mean square), though studies of n-type and p-type layers differ by more than that among themselves. Within one study, the difference between two contacts was 1.00 eV off, which is worse than the 0.42 eV of predicting none. AlGaN₂, BN, most compounds and interface energies are unchecked. That comparison came before the search was made to favour stoichiometric faces, and a rerun of most of its cases was still worse than predicting none. The calculated gaps of GaN and AlN are 3.15 and 5.61 eV, against a measured 3.43 (Liu et al., MRS Proceedings) and 6.02 (Physical Review B 82, 075208, 2010). So these values are this method's, and aren't known to be a real contact's.", "properties": {}}, "notes": ["with one cell, the barrier is that of the arrangement found, and another search could give a different one", "across this face the ordered alloy is a stack of pure planes, and each face is tried with only three of its four endings, so which parent compound's layer the contact meets, and a surplus of up to a plane, needn't be a preference", "on this polar face the barrier is rough, as the potential's slope in the semiconductor's middle is followed in a straight line to the face", "every interface is clean and at 0 K; the search lets the outer 3 to 4 Å of each crystal mix, which for a reactive metal can take up most or all of the contact, as that may be only 11 Å thick", "the search is short and can miss the lowest arrangement, and the barriers have no image lowering or band bending", "the k-mesh is shifted to leave out the zone's centre, so states at a band's very edge aren't sampled; a negative barrier means that the Fermi level lies in the band, and its size is rough", "VASP supplied the band edges' small steps from the k-mesh to the true extrema, and the spin–orbit shift", "the two mixed elements' chemical potentials differ as the energies of formation of AlN and GaN do, or as nearly as the contact allows", "in choosing the cells, any more or less N than a stoichiometric face has was priced at whichever end of the semiconductor's range of chemical potentials favours it least", "AlGaN₂ is an ordered crystal, which stands for the alloy with equal parts", "the search could add or remove outer atoms, so the element that meets the contact needn't be the one that usually ends this face"], "caution": "Some of these results are doubtful; see the notes after them.", "electron_barrier_eV": 1.43, "hole_barrier_eV": 2.75, "hse06_band_gap_eV": 4.18, "interface_energy_J_per_m2": 1.6, "interface_energy_with_no_reservoir_J_per_m2": 2.7, "values_are": "means over the cells", "cells_without_a_result": 0, "barrier_standard_error_eV": 0.27, "barrier_standard_error_is": "from the 0.27 eV by which such a contact's cells usually scatter", "chemical_potentials_against_the_elements_eV": {"Al": -2.6, "Ga": -0.65, "N": -0.65, "Ta": -0.46, "Si": -0.92}, "cells": [{"contact_face": "(110)", "contact_strains_percent": [-4.5, -5.0], "area_angstrom2": 60.0, "formula": "Al28Ga28N63Si18Ta44", "electron_barrier_eV": 1.43, "hole_barrier_eV": 2.75, "interface_energy_J_per_m2": 1.6, "rough_electron_barrier_at_the_opposite_face_eV": 1.36, "k_mesh": [4, 4, 1], "largest_force_eV_per_angstrom": 0.098, "relaxation_settled": true, "thickest_mixed_layer_angstrom": 1.1, "contact_atoms": 62, "contact_atoms_over_3.6_angstrom_from_the_semiconductors": 42, "structure_from_the_learned_potential": {"lattice_angstrom": [[6.291, 5.448, 0.0], [-7.864, 2.724, 0.0], [0.128, -1.226, 37.472]], "species": ["Ta", "Ta", "Ta", "Ta", "Ta", "Ta", "Ta", "Ta", "Ta", "N", "Ta", "N", "N", "N", "Ta", "N", "N", "N", "Ta", "Ga", "Ga", "Ga", "N", "N", "Ga", "N", "N", "N", "N", "N", "Ga", "Ga", "Ga", "Al", "Al", "Al", "Al", "Al", "Al", "Al", "N", "N", "N", "N", "N", "N", "N", "Ga", "Ga", "Ga", "Ga", "Ga", "Ga", "Ga", "N", "N", "N", "N", "N", "N", "N", "Al", "Al", "Al", "Al", "Al", "Al", "Al", "N", "N", "N", "N", "N", "N", "N", "Ga", "Ga", "Ga", "Ga", "Ga", "Ga", "Ga", "N", "N", "N", "N", "N", "N", "N", "Al", "Al", "Al", "Al", "Al", "Al", "Al", "N", "N", "N", "N", "N", "N", "N", "Ga", "Ga", "Ga", "Ga", "Ga", "Ga", "Ga", "N", "N", "N", "N", "N", "N", "N", "Al", "Al", "Al", "Al", "Al", "Al", "Al", "N", "N", "N", "N", "N", "N", "N", "Ta", "Ta", "Ta", "Ta", "Ta", "Ta", "Ta", "Ta", "Si", "Si", "Si", "Si", "Si", "Si", "Ta", "Ta", "Ta", "Ta", "Ta", "Ta", "Ta", "Ta", "Ta", "Ta", "Ta", "Ta", "Si", "Si", "Si", "Si", "Si", "Si", "Ta", "Ta", "Ta", "Ta", "Ta", "Ta", "Ta", "Ta", "Ta", "Ta", "Ta", "Ta", "Si", "Si", "Si", "Si", "Si", "Si"], "cartesian_positions_angstrom": [[-4.596, 5.32, -13.042], [0.135, 6.212, -13.022], [-1.418, 1.693, -13.02], [0.665, 3.495, -11.734], [-6.769, 3.554, -11.726], [-2.359, 6.995, -11.634], [2.914, 5.359, -11.551], [-4.269, 2.627, -11.445], [-1.954, 4.388, -11.488], [-1.304, 0.686, -11.139], [-4.684, 5.298, -10.343], [1.958, 4.162, -10.096], [-1.62, 6.225, -9.96], [-0.494, 3.66, -9.945], [0.409, 5.694, -10.165], [2.289, 6.677, -9.876], [-3.25, 3.825, -9.894], [-5.934, 3.663, -9.953], [-1.922, 2.14, -9.974], [-1.619, 6.347, -8.011], [-0.012, 3.627, -7.987], [-6.269, 3.595, -8.029], [0.05, 5.482, -7.421], [-1.617, 2.752, -7.338], [-3.211, 3.721, -7.897], [-1.507, 8.125, -7.295], [1.501, 2.681, -7.304], [-3.147, 5.49, -7.238], [-4.714, 2.764, -7.244], [3.162, 5.405, -7.198], [3.079, 3.632, -7.868], [1.735, 6.436, -7.888], [-1.53, 0.817, -7.82], [-4.721, 2.738, -5.352], [-3.14, 5.457, -5.342], [-1.582, 2.731, -5.388], [0.012, 5.459, -5.428], [0.029, -0.014, -5.373], [1.55, 2.71, -5.38], [3.146, 5.434, -5.316], [-6.292, 3.634, -4.812], [3.13, 3.614, -4.813], [-3.142, 3.634, -4.82], [-1.555, 6.349, -4.831], [-1.558, 0.907, -4.841], [-0.011, 3.646, -4.858], [1.569, 6.359, -4.83], [-6.291, 3.632, -2.846], [3.145, 3.632, -2.846], [-3.145, 3.632, -2.846], [-1.573, 6.356, -2.846], [-1.573, 0.908, -2.846], [0.0, 3.632, -2.846], [1.573, 6.356, -2.846], [-4.718, 2.724, -2.178], [-3.145, 5.448, -2.178], [-1.573, 2.724, -2.178], [0.0, 5.448, -2.178], [0.0, 0.0, -2.178], [1.573, 2.724, -2.178], [3.145, 5.448, -2.178], [-4.718, 2.724, -0.286], [-3.145, 5.448, -0.286], [-1.573, 2.724, -0.286], [0.0, 5.448, -0.286], [0.0, 0.0, -0.286], [1.573, 2.724, -0.286], [3.145, 5.448, -0.286], [-6.291, 3.632, 0.286], [3.145, 3.632, 0.286], [-3.145, 3.632, 0.286], [-1.573, 6.356, 0.286], [-1.573, 0.908, 0.286], [0.0, 3.632, 0.286], [1.573, 6.356, 0.286], [-6.291, 3.632, 2.252], [3.145, 3.632, 2.252], [-3.145, 3.632, 2.252], [-1.573, 6.356, 2.252], [-1.573, 0.908, 2.252], [0.0, 3.632, 2.252], [1.573, 6.356, 2.252], [-4.718, 2.724, 2.919], [-3.145, 5.448, 2.919], [-1.573, 2.724, 2.919], [0.0, 5.448, 2.919], [0.0, 0.0, 2.919], [1.573, 2.724, 2.919], [3.145, 5.448, 2.919], [-4.712, 2.729, 4.804], [-3.143, 5.442, 4.804], [-1.579, 2.725, 4.803], [-0.003, 5.454, 4.804], [0.001, 0.002, 4.801], [1.572, 2.718, 4.803], [3.154, 5.45, 4.802], [-6.29, 3.621, 5.402], [3.149, 3.628, 5.379], [-3.144, 3.632, 5.432], [-1.584, 6.362, 5.399], [-1.564, 0.914, 5.406], [-0.008, 3.63, 5.372], [1.579, 6.361, 5.375], [-0.02, 3.629, 7.303], [1.588, 6.368, 7.309], [3.154, 3.624, 7.314], [-1.603, 6.374, 7.348], [-6.289, 3.604, 7.353], [-1.549, 0.924, 7.359], [-3.144, 3.632, 7.406], [-0.005, 5.46, 7.931], [1.562, 2.72, 7.951], [3.161, 5.446, 7.977], [-4.725, 2.706, 8.078], [-3.16, 5.463, 8.083], [-1.554, 2.726, 8.092], [0.0, 0.002, 8.095], [0.04, 5.459, 9.759], [1.539, 2.774, 9.784], [3.132, 5.415, 9.823], [-4.735, 2.642, 9.971], [-3.204, 5.497, 9.978], [-1.499, 2.751, 9.991], [-7.851, 2.724, 9.994], [1.586, 6.251, 10.484], [0.063, 3.732, 10.494], [-3.153, 3.628, 10.473], [3.038, 3.648, 10.513], [-1.515, 6.328, 10.515], [-6.288, 3.697, 10.517], [-1.596, 0.874, 10.566], [1.557, 4.593, 12.261], [-1.142, 5.593, 12.41], [-5.832, 4.385, 12.408], [-3.146, 3.616, 12.484], [-2.265, 0.902, 12.51], [-3.668, 6.325, 13.677], [-5.229, 1.837, 13.695], [-0.536, 2.776, 13.714], [2.628, 5.448, 14.548], [1.832, 3.198, 14.55], [-1.347, 6.864, 14.577], [0.982, 0.913, 14.574], [-2.882, 2.272, 14.679], [-2.094, 4.558, 14.674], [0.27, 5.023, 15.446], [-4.489, 4.102, 15.466], [-1.337, 0.458, 15.517], [-6.52, 2.269, 16.802], [-1.786, 3.171, 16.885], [2.918, 4.086, 16.814], [-2.396, 5.922, 16.863], [-3.983, 1.377, 16.858], [0.76, 2.305, 16.828], [-1.313, 0.466, 18.277], [-4.445, 4.093, 18.262], [0.264, 5.002, 18.251], [1.056, 0.921, 19.07], [-2.093, 4.547, 19.107], [2.62, 5.457, 19.106], [-1.303, 6.818, 19.08], [-2.884, 2.274, 19.117], [1.841, 3.193, 19.084], [-5.248, 1.83, 19.93], [-0.513, 2.733, 19.93], [4.2, 3.641, 19.921], [-5.716, 4.54, 21.306], [-0.999, 5.44, 21.322], [-2.59, 0.906, 21.39], [-0.045, 0.029, 21.294], [-3.181, 3.648, 21.36], [1.544, 4.564, 21.362], [-0.524, 2.738, 22.733], [4.196, 3.663, 22.716], [-5.226, 1.813, 22.738], [1.864, 3.199, 23.58], [-1.308, 6.803, 23.51], [-2.887, 2.274, 23.665], [1.045, 0.921, 23.502], [-2.093, 4.526, 23.57], [2.623, 5.467, 23.662]]}, "structure_relaxed_in_r2scan": {"lattice_angstrom": [[6.291, 5.448, 0.0], [-7.864, 2.724, 0.0], [0.14, -1.206, 37.586]], "species": ["Ta", "Ta", "Ta", "Ta", "Ta", "Ta", "Ta", "Ta", "Ta", "N", "Ta", "N", "N", "N", "Ta", "N", "N", "N", "Ta", "Ga", "Ga", "Ga", "N", "N", "Ga", "N", "N", "N", "N", "N", "Ga", "Ga", "Ga", "Al", "Al", "Al", "Al", "Al", "Al", "Al", "N", "N", "N", "N", "N", "N", "N", "Ga", "Ga", "Ga", "Ga", "Ga", "Ga", "Ga", "N", "N", "N", "N", "N", "N", "N", "Al", "Al", "Al", "Al", "Al", "Al", "Al", "N", "N", "N", "N", "N", "N", "N", "Ga", "Ga", "Ga", "Ga", "Ga", "Ga", "Ga", "N", "N", "N", "N", "N", "N", "N", "Al", "Al", "Al", "Al", "Al", "Al", "Al", "N", "N", "N", "N", "N", "N", "N", "Ga", "Ga", "Ga", "Ga", "Ga", "Ga", "Ga", "N", "N", "N", "N", "N", "N", "N", "Al", "Al", "Al", "Al", "Al", "Al", "Al", "N", "N", "N", "N", "N", "N", "N", "Ta", "Ta", "Ta", "Ta", "Ta", "Ta", "Ta", "Ta", "Si", "Si", "Si", "Si", "Si", "Si", "Ta", "Ta", "Ta", "Ta", "Ta", "Ta", "Ta", "Ta", "Ta", "Ta", "Ta", "Ta", "Si", "Si", "Si", "Si", "Si", "Si", "Ta", "Ta", "Ta", "Ta", "Ta", "Ta", "Ta", "Ta", "Ta", "Ta", "Ta", "Ta", "Si", "Si", "Si", "Si", "Si", "Si"], "cartesian_positions_angstrom": [[-4.611, 5.31, -13.081], [0.125, 6.187, -13.038], [-1.444, 1.672, -13.047], [0.66, 3.491, -11.736], [-6.762, 3.54, -11.756], [-2.341, 6.968, -11.632], [2.851, 5.386, -11.638], [-4.279, 2.609, -11.521], [-1.977, 4.372, -11.585], [-1.33, 0.62, -11.17], [-4.676, 5.302, -10.397], [1.953, 4.167, -10.104], [-1.665, 6.188, -9.938], [-0.522, 3.618, -9.966], [0.37, 5.639, -10.159], [2.255, 6.687, -9.921], [-3.258, 3.805, -9.95], [-5.983, 3.715, -9.96], [-1.969, 2.131, -10.06], [-1.626, 6.355, -7.99], [-0.033, 3.606, -7.992], [-6.28, 3.61, -8.03], [0.058, 5.484, -7.431], [-1.623, 2.773, -7.28], [-3.195, 3.719, -7.92], [-1.508, 8.13, -7.278], [1.493, 2.686, -7.28], [-3.143, 5.482, -7.218], [-4.713, 2.764, -7.262], [3.174, 5.396, -7.21], [3.078, 3.607, -7.895], [1.763, 6.437, -7.92], [-1.519, 0.823, -7.927], [-4.722, 2.738, -5.372], [-3.141, 5.452, -5.345], [-1.586, 2.734, -5.389], [0.015, 5.459, -5.446], [0.02, -0.007, -5.386], [1.548, 2.715, -5.385], [3.154, 5.435, -5.345], [-6.292, 3.635, -4.799], [3.133, 3.618, -4.796], [-3.151, 3.633, -4.794], [-1.553, 6.351, -4.816], [-1.559, 0.909, -4.812], [-0.009, 3.651, -4.83], [1.573, 6.36, -4.821], [-6.291, 3.632, -2.846], [3.145, 3.632, -2.846], [-3.145, 3.632, -2.846], [-1.573, 6.356, -2.846], [-1.573, 0.908, -2.846], [0.0, 3.632, -2.846], [1.573, 6.356, -2.846], [-4.718, 2.724, -2.178], [-3.145, 5.448, -2.178], [-1.573, 2.724, -2.178], [0.0, 5.448, -2.178], [0.0, 0.0, -2.178], [1.573, 2.724, -2.178], [3.145, 5.448, -2.178], [-4.718, 2.724, -0.286], [-3.145, 5.448, -0.286], [-1.573, 2.724, -0.286], [0.0, 5.448, -0.286], [0.0, 0.0, -0.286], [1.573, 2.724, -0.286], [3.145, 5.448, -0.286], [-6.291, 3.632, 0.286], [3.145, 3.632, 0.286], [-3.145, 3.632, 0.286], [-1.573, 6.356, 0.286], [-1.573, 0.908, 0.286], [0.0, 3.632, 0.286], [1.573, 6.356, 0.286], [-6.291, 3.632, 2.252], [3.145, 3.632, 2.252], [-3.145, 3.632, 2.252], [-1.573, 6.356, 2.252], [-1.573, 0.908, 2.252], [0.0, 3.632, 2.252], [1.573, 6.356, 2.252], [-4.718, 2.724, 2.919], [-3.145, 5.448, 2.919], [-1.573, 2.724, 2.919], [0.0, 5.448, 2.919], [0.0, 0.0, 2.919], [1.573, 2.724, 2.919], [3.145, 5.448, 2.919], [-4.712, 2.726, 4.811], [-3.143, 5.442, 4.811], [-1.577, 2.724, 4.81], [-0.003, 5.453, 4.813], [0.001, -0.0, 4.806], [1.572, 2.717, 4.813], [3.155, 5.448, 4.811], [-6.29, 3.618, 5.39], [3.15, 3.628, 5.37], [-3.143, 3.631, 5.418], [-1.582, 6.363, 5.39], [-1.561, 0.912, 5.395], [-0.006, 3.63, 5.366], [1.58, 6.359, 5.369], [-0.017, 3.626, 7.313], [1.59, 6.366, 7.318], [3.16, 3.622, 7.321], [-1.596, 6.373, 7.353], [-6.289, 3.6, 7.352], [-1.544, 0.918, 7.36], [-3.141, 3.63, 7.403], [-0.003, 5.457, 7.916], [1.568, 2.712, 7.923], [3.166, 5.446, 7.954], [-4.72, 2.708, 8.05], [-3.151, 5.457, 8.056], [-1.556, 2.721, 8.063], [0.005, -0.0, 8.085], [0.044, 5.444, 9.769], [1.554, 2.765, 9.776], [3.13, 5.415, 9.822], [-4.737, 2.642, 9.963], [-3.2, 5.502, 9.972], [-1.491, 2.738, 9.984], [-7.849, 2.719, 10.017], [1.586, 6.259, 10.436], [0.076, 3.704, 10.431], [-3.145, 3.625, 10.448], [3.049, 3.65, 10.451], [-1.512, 6.318, 10.502], [-6.275, 3.695, 10.508], [-1.604, 0.874, 10.554], [1.549, 4.566, 12.287], [-1.147, 5.619, 12.413], [-5.838, 4.398, 12.405], [-3.145, 3.63, 12.448], [-2.302, 0.873, 12.503], [-3.673, 6.352, 13.709], [-5.236, 1.821, 13.723], [-0.527, 2.791, 13.717], [2.622, 5.456, 14.577], [1.835, 3.192, 14.569], [-1.355, 6.863, 14.591], [0.973, 0.915, 14.558], [-2.881, 2.273, 14.664], [-2.1, 4.566, 14.655], [0.259, 5.014, 15.441], [-4.489, 4.09, 15.463], [-1.34, 0.469, 15.546], [-6.548, 2.298, 16.836], [-1.828, 3.184, 16.905], [2.885, 4.115, 16.851], [-2.367, 5.903, 16.877], [-3.961, 1.364, 16.908], [0.783, 2.283, 16.848], [-1.33, 0.472, 18.342], [-4.457, 4.098, 18.303], [0.257, 5.007, 18.304], [1.044, 0.926, 19.115], [-2.103, 4.548, 19.146], [2.611, 5.461, 19.171], [-1.312, 6.825, 19.099], [-2.895, 2.284, 19.159], [1.83, 3.195, 19.121], [-5.259, 1.837, 19.954], [-0.525, 2.74, 19.959], [4.195, 3.637, 19.952], [-5.759, 4.564, 21.368], [-1.04, 5.477, 21.365], [-2.616, 0.937, 21.447], [-0.026, 0.0, 21.356], [-3.151, 3.642, 21.42], [1.558, 4.544, 21.427], [-0.524, 2.754, 22.824], [4.197, 3.668, 22.8], [-5.243, 1.822, 22.823], [1.856, 3.21, 23.662], [-1.307, 6.809, 23.606], [-2.893, 2.281, 23.736], [1.028, 0.93, 23.589], [-2.099, 4.537, 23.644], [2.616, 5.48, 23.714]]}}], "notes_on_the_results": {"notes": ["in cell 1 the two interfaces together hold much more N than the semiconductor's formula gives, as the search could add and remove atoms; a real contact with less N to draw on could have another barrier", "the search could add or remove atoms at the chemical potentials given, as if from a reservoir, and the interface energy includes what that gained; had the two crystals been their only source, with pure elements left over or the alloy's proportions shifted, the same cells would give 2.70 J/m², or less if those elements reacted in turn"]}, "run_times": ["structure search with the learned potential PET-MAD (181 atoms): 982 s on 16 vCPUs (AMD EPYC).", "r²SCAN relaxation in our DFT code (181 atoms): 247 s on 16 vCPUs (AMD EPYC).", "r²SCAN single point in our DFT code (181 atoms): 1,144 s on 16 vCPUs (AMD EPYC)."]}